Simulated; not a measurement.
{"formula": "La2MgO2Se2", "space_group": "P-4m2", "property": "relaxed structure and formation energy", "method": {"name": "r²SCAN", "program": "dft", "known_error": "On compounds other than oxides and halides in our tests, it missed measured formation enthalpies by 0.06 eV per atom and volumes by 1.6% on average. Its competing phases and elements may have used any of our builds. Put on one zero, their energies agreed within 0.13 meV per atom in nine of ten, but about one magnetic run in fifty ended in another state."}, "notes": ["A learned potential took the relaxation's first steps, and DFT finished it. No distortion of lower symmetry was looked for, except any that an order of spins or orbitals brings, so the crystal may be unstable against one.", "The hull is built from a list of measured and predicted phases of these elements, in the same method. Most of those were relaxed by a learned potential and then loosely by DFT, which in a few left the potential's cell as it was.", "A label such as O1 counts that element's sites, in the structure's order.", "Our list of phases has no other structure of this formula, so none was compared.", "The gap in r²SCAN is typically 20 to 30% too narrow, by our tests."], "values": {"formation_energy_eV_per_atom": -2.85, "energy_above_hull_meV_per_atom": 53, "cohesive_energy_eV_per_atom": 5.75, "band_gap_eV": 3.18, "gap_is_direct": false, "least_direct_gap_eV": 3.2, "density_g_per_cm3": 5.34, "volume_Å3_per_atom": 21.86, "magnetic_order": "none", "dimensions_of_bonding": 3, "is_polar": false, "nearest_neighbours_Å": {"La–O": 2.37, "Mg–Se": 2.6}, "neighbours": {"La": "4 O at 2.37 Å and 4 Se at 3.38 Å [LaO₄Se₄ square antiprism]", "Mg": "4 Se at 2.60 Å [MgSe₄ tetrahedron, angles 102 to 113°]", "O1": "4 La at 2.37 Å", "O2": "4 La at 2.37 Å", "Se": "2 Mg at 2.60 Å (102° apart) and 4 La at 3.38 Å"}, "shortest_distances_of_other_pairs_Å": {"La–La": 3.78, "La–Mg": 3.98}, "lowest_mixture_of_other_formulas": [{"formula": "La2OSe2", "space_group": "P2_1/c", "share_of_atoms": 0.714, "formation_energy_eV_per_atom": -2.876, "structure_is_from": "the Materials Project"}, {"formula": "MgO", "space_group": "Fm-3m", "share_of_atoms": 0.286, "formation_energy_eV_per_atom": -2.973, "structure_is_from": "the Materials Project"}], "energy_above_that_mixture_meV_per_atom": 53}, "structure": {"cell": {"a": 4.05, "c": 9.328}, "sites": [["La", "2g", 0, 0.5, 0.3675], ["Mg", "1a", 0, 0, 0], ["O", "1c", 0.5, 0.5, 0.5], ["O", "1d", 0, 0, 0.5], ["Se", "2g", 0, 0.5, 0.825]], "relaxed_in": "r²SCAN", "before_relaxation": {"source": "a calculated one, made by putting other elements into a structure from the Materials Project or the Crystallography Open Database and relaxing it with the learned potential PET-OMat", "space_group": "P-4m2", "cell": {"a": 4.06, "c": 9.398}, "sites": [["La", "2g", 0, 0.5, 0.3684], ["Mg", "1a", 0, 0, 0], ["O", "1c", 0.5, 0.5, 0.5], ["O", "1d", 0, 0, 0.5], ["Se", "2g", 0, 0.5, 0.8231]]}}, "notes_on_the_results": {"notes": ["Through its 4 O and 4 Se, La shares faces with 4 La, edges with 4 La and 2 Mg, and corners with 4 La and 4 Mg. Through its 4 Se, Mg shares edges with 4 La, and corners with 8 La and 4 Mg (Mg–Se–Mg 102°).", "The formation energy is relative to double hcp La, hcp Mg, O₂ molecules and trigonal Se.", "No moments survive from a start with parallel spins.", "The band gap is indirect, from Γ to Z. The least direct gap lies at a point near k = (0, 0, 0.11). Here k is in the reciprocal axes of the conventional cell."]}, "run_times": {"relaxation_and_ground_state": ["The learned potential PET-MAD, first guess at the structure, which DFT may not use (7 atoms): 10 s on 4 vCPUs (Intel Xeon).", "r²SCAN single point, 2 runs (7 atoms): 10 s (64 k-points, spin-polarised) and 10 s (256 k-points) on 4 vCPUs (AMD EPYC).", "r²SCAN relaxation (7 atoms, 64 k-points, 5 steps): 13 s on 4 vCPUs (AMD EPYC).", "r²SCAN single point with band energies, 5 runs (7 atoms, 64 k-points): from 6 s (bands at 6 k-points) to 11 s (bands at 55 k-points) on 4 vCPUs (AMD EPYC), summing to 39 s.", "Together these used 5.5 vCPU-minutes."]}}